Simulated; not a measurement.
{"formula": "Au4Al", "space_group": "I4/m", "property": "relaxed structure and formation energy", "method": {"name": "r²SCAN", "program": "dft", "known_error": "On alloys and other crystals with few anions or none in our tests, it missed measured formation enthalpies by 0.05 eV per atom and volumes by 1.5% on average. Its competing phases and elements may have used any of our builds. Put on one zero, their energies agreed within 0.13 meV per atom in nine of ten, but about one magnetic run in fifty ended in another state."}, "notes": ["A learned potential took the relaxation's first steps, and DFT finished it. No distortion of lower symmetry was looked for, except any that an order of spins or orbitals brings, so the crystal may be unstable against one.", "The values with spin–orbit coupling rest on a further run, with no atom moved. All the others leave it out.", "The hull is built from a list of measured and predicted phases of these elements, in the same method. Most of those were relaxed by a learned potential and then loosely by DFT, which in a few left the potential's cell as it was.", "In our tests the cohesive energies of 22 transition metals missed by 0.4 eV per atom on average, and a compound carries its elements' errors in proportion.", "The states at the Fermi level are averaged over about 0.1 eV.", "The formation energy is relative to fcc Au and fcc Al."], "values": {"formation_energy_eV_per_atom": -0.194, "energy_above_hull_meV_per_atom": 19, "cohesive_energy_eV_per_atom": 3.65, "band_gap_eV": 0.0, "states_at_fermi_level_per_eV_per_atom": 0.25, "unenhanced_sommerfeld_coefficient_mJ_per_K2_per_mol_of_atoms": 0.58, "density_g_per_cm3": 15.93, "volume_Å3_per_atom": 16.99, "magnetic_order": "none", "formation_energy_with_spin_orbit_eV_per_atom": -0.197, "band_gap_with_spin_orbit_eV": 0.0, "states_at_fermi_level_with_spin_orbit_per_eV_per_atom": 0.26, "dimensions_of_bonding": 3, "is_polar": false, "nearest_neighbours_Å": {"Au–Al": 2.64}, "neighbours": {"Au": "2 Al at 2.64 Å (69° apart) and 10 Au at 2.93 to 3.07 Å [distorted anticuboctahedron]", "Al": "8 Au at 2.64 Å and 2 Al at 2.99 Å"}, "lowest_mixture_of_other_formulas": [{"formula": "Au8Al3", "space_group": "R-3c", "share_of_atoms": 0.733, "formation_energy_eV_per_atom": -0.274, "structure_is_from": "the Materials Project"}, {"formula": "Au", "share_of_atoms": 0.267}], "energy_above_that_mixture_meV_per_atom": 7}, "measured": ["Measured on Au4Al (cubic): band gap 0 eV (metallic, no gap).", "Measured on Au4Al (cubic): density 16.38 g/cm³ (X-ray density from lattice constant).", "Measured on Au4Al (cubic, P4132): density 16.2 g/cm³.", "Measured on AlAu4 (P213): volume 16.59 Å³/atom (diffraction)."], "structure": {"cell": {"a": 7.532, "c": 2.995}, "sites": [["Au", "8h", 0.2229, 0.4217, 0], ["Al", "2a", 0, 0, 0]], "relaxed_in": "r²SCAN", "before_relaxation": {"source": "a calculated one from the Alexandria database", "space_group": "I4/m", "cell": {"a": 7.5, "c": 3.102}, "sites": [["Au", "8h", 0.2231, 0.4206, 0], ["Al", "2a", 0, 0, 0]]}}, "notes_on_the_results": {"notes": ["The crystal lies 19 meV per atom above another structure of this formula, a measured one (COD 1523317) in space group P2_13. That structure has a formation energy of −0.212 eV per atom and 17.0 Å³ per atom, and is listed with 20 atoms in its primitive cell. On its own mesh of k-points, that structure's gap is zero in r²SCAN.", "No lower state came from starting with parallel spins."]}, "run_times": {"relaxation_and_ground_state": ["The learned potential PET-MAD, first guess at the structure, which DFT may not use (5 atoms): 12 s on 4 vCPUs (AMD EPYC).", "r²SCAN single point, 5 runs (5 atoms): from 6 s (375 k-points, light settings) to 14 s (1,029 k-points) on 4 vCPUs (Intel Xeon), summing to 47 s.", "r²SCAN relaxation, 2 runs (5 atoms, 6 steps): 6 s (648 k-points) and 6 s (1,029 k-points) on 16 vCPUs (AMD EPYC).", "r²SCAN single point with band energies (5 atoms, 648 k-points, bands at 409 k-points): 17 s on 4 vCPUs (Intel Xeon).", "r²SCAN single point with density of states (5 atoms, 375 k-points, 3,000-point k-mesh for the density of states): 14 s on 4 vCPUs (Intel Xeon).", "r²SCAN+SOC single point with density of states (5 atoms, 375 k-points, 3,000-point k-mesh for the density of states): 13 s on 16 vCPUs (AMD EPYC).", "Together these used 13 vCPU-minutes."]}}